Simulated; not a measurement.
{"title": "On fluorinated bixbyite In₂O₃(111), with 3.4 F per nm², one In atom takes 3 Me₂amd in exchange for the surface's halide", "sort": "ligand exchange", "process": "A model of a step in thermal atomic layer etching. Materials and reagents are varied systematically, so this pair needn't be a known or workable etch.", "surface": "fluorinated bixbyite In₂O₃(111), with 3.4 F per nm². The reacting atom is one of the top In atoms, chosen for its bonds to F. It starts with 3 O and 3 F as neighbours, of which no F is terminal.", "notation": "Each energy is that of its equation's right side less the left, so it's negative where energy is released. What isn't in square brackets is a gas. Me₂amd is N,N'-dimethylacetamidinate.", "series": [{"series": "On fluorides and fluorinated surfaces, a metal atom takes 3 Me₂amd in exchange for the surface's halide", "what_changes": "the surface", "here": "fluorinated bixbyite In₂O₃(111), with 3.4 F per nm²"}, {"series": "On fluorinated bixbyite In₂O₃(111), with 3.4 F per nm², one In atom takes 3 of an anionic ligand in exchange for the surface's halide", "what_changes": "the ligand", "here": "Me₂amd"}, {"series": "On fluorinated bixbyite In₂O₃(111), with 3.4 F per nm², one In atom takes one Me₂amd after another", "what_changes": "their number", "here": 3}, {"series": "On fluorides and fluorinated surfaces, a metal atom takes as many Me₂amd as its valence", "what_changes": "the surface", "here": "fluorinated bixbyite In₂O₃(111), with 3.4 F per nm²"}], "method": {"slab": "The slab was cut from the bulk crystal, with 3 trilayers, of which the lowest is held. Some of the top layer's O were each exchanged for two F, at places that were sought with the learned potential PET-MAD and ranked in r²SCAN+rVV10. Its back has the same ending, which is held too. For this record DFT relaxed all but the 43 held atoms of the slab's 126 (In₄₈O₆₆F₁₂), in a periodic cell of 14.32 by 14.32 Å at 120° (1.78 nm²) that is 27.5 Å high.", "dft": "Plane-wave PAW DFT in our DFT code, with a cutoff of 570 eV (around which the plane waves fade out), a 2×2 mesh of k-points shifted from Γ by 0.5 and 0.5 of a step, Gaussian smearing of 0.02 eV and a dipole correction. Each gas is one molecule in a box, at the same cutoff. Structures were converged on r²SCAN+rVV10's own forces, to 0.03 eV/Å unless a doubt says otherwise, by our optimiser, in which a learned potential only chooses the next point. Each energy is then a single point with a search for lower electronic states, magnetic ones included. The values in HSE06-D3(BJ), rev-vdW-DF2, RPBE and ωB97M-V are such single points on r²SCAN+rVV10's structures, and not those methods' own minima or saddles. RPBE has no dispersion term, so can put a state that dispersion binds, as it does a large adsorbed molecule, far too high.", "search": "Each changed surface was searched with the potential PET-MAD-S 1.6, learned from r²SCAN without spin, with D3(BJ) added, in 432 to 576 relaxations from random starts, short hot dynamics, ligands placed anew and hops of anions. Only forms in which every ligand is whole and bonded to the reacting atom, and no other metal atom has moved by over 1.6 Å, were counted. Those counts include a deeper search, from new starts and with more moves of anions, for the surface with 2 Me₂amd on its In atom and 2 F fewer, the surface with 3 Me₂amd on its In atom and 3 F fewer and the surface without its In atom and 3 F. The vacancy was also searched without the limit on moves, which gained 0.1 eV at most. Molecules' shapes and spins were searched with the learned potential OrbMol-v2. DFT relaxed the lowest one or few of each, and its own lowest is given. A lower form may exist."}, "known_errors": ["This sort missed our check against the temperatures at which chlorosilanes and TiCl₄ begin to etch fluoride powders, which tests only an order. Over 17 cases, the energy of an atom's whole removal from one flat face in r²SCAN+rVV10 put 28 of 38 like pairs (74%) in the measured order, where the mark was 75% and chance gives 50%. Those cases rest on seven slabs, and no other ligand or sort of surface was tested.", "A search with twice the effort and another seed led DFT to a form of one of the changed surfaces over 0.1 eV lower in 11 of 46 repeated cases (by up to 1.33 eV). Those repeats were made without any deeper search. On halides, slabs with 1.5 to 2.1 times the atoms changed 12 cases' energies by 0.076 eV on average (2.1% of their mean size), and by at most 0.22. VASP, on the same structures and where it found the same total moments, changed 26 cases' energies by 0.035 eV on average (1.3% of their mean size), and by at most 0.18. A finer k-mesh changed 24 cases' energies by 0.007 eV on average (0.2% of their mean size), and by at most 0.08.", "With two or more ligands on the atom, one search alone can miss a far lower form. ", "Molecules and crystals passed our check of the changes between like cases, against measured or tabulated enthalpies, which include the vibrations that these energies lack. r²SCAN+rVV10's mean errors, with their shares of the enthalpies' mean size, were 0.17 eV (5%) for 19 sublimations of halides, 0.10 eV (9%) for 13 gaseous dimers and adducts, 0.31 eV (33%) for 9 gas reactions that each exchange two to four F for Cl (half of it from InF₃ alone) and 0.33 eV (35%) for 4 reactions that form gaseous acetylacetonates. In the first two groups its values mostly lie above the enthalpies. On r²SCAN+rVV10's structures the four shares were 4, 8, 50 and 52% in HSE06-D3(BJ); 11, 10, 39 and 46% in rev-vdW-DF2; 43, 42, 41 and 53% in RPBE; 4, 5, 35 and 24% in ωB97M-V.", "Energies are electronic ones, extrapolated to no smearing, with no zero-point, thermal or entropy terms and no spin–orbit coupling. They hold for this slab and coverage, and the slab's size wasn't varied for this case.", "These are differences between minima. No barrier was calculated, nor any decomposition of the ligands, and each gas is the one written molecule, though some would condense or form larger ones."], "values": [{"quantity": "energy to take up the last ligand from its acid", "definition": "[the surface with 2 Me₂amd on its In atom and 2 F fewer] + H(Me₂amd) → [the surface with 3 Me₂amd on its In atom and 3 F fewer] + HF", "eV": {"r²SCAN+rVV10": 1.8, "HSE06-D3(BJ)": 1.71, "rev-vdW-DF2": 1.46, "RPBE": 2.03, "ωB97M-V": 1.83}, "agreement": "The 4 methods with dispersion agree on the sign, and span 0.37 eV, or 21% of r²SCAN+rVV10's value. RPBE, without dispersion, has the same sign as r²SCAN+rVV10."}, {"quantity": "energy for the atom to leave with its ligands", "definition": "[the surface with 3 Me₂amd on its In atom and 3 F fewer] → [the surface without its In atom and 3 F] + In(Me₂amd)₃", "eV": {"r²SCAN+rVV10": 3.57, "HSE06-D3(BJ)": 3.48, "rev-vdW-DF2": 2.75, "RPBE": -1.17, "ωB97M-V": 3.83}, "agreement": "The 4 methods with dispersion agree on the sign, and span 1.08 eV, or 30% of r²SCAN+rVV10's value. RPBE, without dispersion, has the opposite sign to r²SCAN+rVV10."}, {"quantity": "energy for the atom to leave as its plain halide", "definition": "[the starting surface] → [the surface without its In atom and 3 F] + InF₃", "eV": {"r²SCAN+rVV10": 6.65, "HSE06-D3(BJ)": 6.17, "rev-vdW-DF2": 5.54, "RPBE": 3.88, "ωB97M-V": 6.68}, "agreement": "The 4 methods with dispersion agree on the sign, and span 1.14 eV, or 17% of r²SCAN+rVV10's value. RPBE, without dispersion, has the same sign as r²SCAN+rVV10."}, {"quantity": "energy of the whole removal from this site", "definition": "[the starting surface] + 3 H(Me₂amd) → [the surface without its In atom and 3 F] + In(Me₂amd)₃ + 3 HF", "eV": {"r²SCAN+rVV10": 6.04, "HSE06-D3(BJ)": 5.45, "rev-vdW-DF2": 5.06, "RPBE": 4.09, "ωB97M-V": 6.08}, "agreement": "The 4 methods with dispersion agree on the sign, and span 1.02 eV, or 17% of r²SCAN+rVV10's value. RPBE, without dispersion, has the same sign as r²SCAN+rVV10."}], "notes": ["In the search for the surface with 2 Me₂amd on its In atom and 2 F fewer, the learned potential met a form 1.17 eV below its own lowest, in which a ligand was no longer bonded to the reacting atom, and which DFT didn't calculate. That form was passed over, so the state may be metastable.", "With 2 Me₂amd, 1 of the surface's own F has gone to a new site, and that state's energy includes this, on which the methods can differ much.", "In the search for the surface with 3 Me₂amd on its In atom and 3 F fewer, the learned potential met a form 2.43 eV below its own lowest, in which a ligand broke up or bonded to another atom than a metal's, and which DFT didn't calculate. That form was passed over, so the state may be metastable.", "With 3 Me₂amd, the In atom has moved 6.2 Å from its site, and is already partly removed."], "states": {"about": "All of these are r²SCAN+rVV10's, unless a key names another method. An atom's number is its place in the cell, and a bonded neighbour is any atom within about 1.3 times the sum of the covalent radii. A slab's gap and edges are those of the whole thin slab at its k-points, surface states and underside included, so they aren't the material's own. Those points omit Γ, so they can overstate even the slab's gap, and serve only to compare states. Where a molecule has no bound empty level, its LUMO is a state of its box. The dipole is the whole cell's, and is positive where its positive end is on top. Numbers differ from state to state. Positions are those of the reacting atom, its ligands and their bonded neighbours, or of the atoms around a vacancy, with the vacuum along +z.", "each": [{"state": "the starting surface", "formula": "In₄₈O₆₆F₁₂", "bonded_neighbours_Å": {"In102": "O85 2.11, O86 2.11, O84 2.11, F122 2.22, F123 2.22, F121 2.22"}, "bonds_that_tie_it_to_the_surface_Å": {"In102": [2.11, 2.11, 2.11, 2.22, 2.22, 2.22]}, "bader_charges_e": {"In102": 2.03}, "gap_eV": {"r²SCAN+rVV10": 1.99, "HSE06-D3(BJ)": 2.96}, "band_edges_from_the_vacuum_eV": {"r²SCAN+rVV10": {"highest_filled": -7.25, "lowest_empty": -5.26}, "HSE06-D3(BJ)": {"highest_filled": -7.94, "lowest_empty": -4.98}}, "dipole_e_Å": 0.04, "positions_Å": "O84 15.99 0.97 12.30; O85 14.33 -1.93 12.30; O86 12.65 0.96 12.30; In102 14.32 0.00 13.16; F121 14.38 1.89 14.32; F122 12.66 -0.89 14.32; F123 15.92 -0.99 14.32"}, {"state": "the surface with 2 Me₂amd on its In atom and 2 F fewer", "formula": "In₄₈C₈H₁₈N₄O₆₆F₁₀", "other_starts_relaxed_by_dft_lie_higher_by_eV": [0.0, 0.03, 0.1], "bonded_neighbours_Å": {"In102": "O84 2.13, O86 2.14, O85 2.15, F121 2.27, N144 2.38, N129 2.52"}, "bonds_that_tie_it_to_the_surface_Å": {"In102": [2.13, 2.14, 2.15, 2.27]}, "ligands'_bonds_to_metal_atoms_Å": ["Me₂amd: N125–In109 2.14, N129–In100 2.57, N129–In102 2.52", "Me₂amd: N140–In99 2.26, N144–In102 2.38, N144–In110 2.42"], "rise_from_its_starting_place_Å": 0.3, "bader_charges_e": {"In102": 1.9, "N125": -1.32, "N129": -1.24, "N140": -1.31, "N144": -1.23, "sum over the ligands": -0.98}, "gap_eV": {"r²SCAN+rVV10": 1.74, "HSE06-D3(BJ)": 2.56}, "dipole_e_Å": 1.22}, {"state": "the surface with 3 Me₂amd on its In atom and 3 F fewer", "formula": "In₄₈C₁₂H₂₇N₆O₆₆F₉", "other_starts_relaxed_by_dft_lie_higher_by_eV": [0.07, 0.07, 1.06, 1.17, 1.27], "bonded_neighbours_Å": {"In102": "F123 2.03, O112 2.13, N158 2.19, N128 2.22, N143 2.44, N154 2.47, C156 2.74"}, "bonds_that_tie_it_to_the_surface_Å": {"In102": [2.13]}, "ligands'_bonds_to_metal_atoms_Å": ["Me₂amd: N124–In100 2.43, N124–In109 2.36, N128–In102 2.22", "Me₂amd: N139–In105 2.57, N143–In96 2.29, N143–In102 2.44", "Me₂amd: N154–In102 2.47, N154–In103 2.31, N158–In102 2.19"], "rise_from_its_starting_place_Å": 2.77, "bader_charges_e": {"In102": 1.9, "N124": -1.23, "N128": -1.3, "N139": -1.27, "N143": -1.25, "N154": -1.26, "N158": -1.31, "sum over the ligands": -1.57}, "gap_eV": {"r²SCAN+rVV10": 1.88, "HSE06-D3(BJ)": 2.72}, "band_edges_from_the_vacuum_eV": {"r²SCAN+rVV10": {"highest_filled": -5.59, "lowest_empty": -3.71}, "HSE06-D3(BJ)": {"highest_filled": -6.15, "lowest_empty": -3.43}}, "dipole_e_Å": 1.5, "positions_Å": "In96 14.09 6.07 13.02; In100 12.73 2.95 13.11; In102 12.64 5.24 15.93; In103 10.65 6.18 13.32; In105 17.88 6.17 13.28; In109 16.16 2.78 13.34; O112 12.38 4.95 13.84; F123 12.87 6.33 17.63; N124 14.36 2.25 14.77; C125 14.31 0.75 14.67; C126 14.58 2.61 16.07; C127 15.59 1.80 16.86; N128 13.96 3.60 16.66; C129 14.21 3.81 18.10; H130 14.16 0.47 13.63; H131 13.47 0.39 15.26; H132 15.22 0.27 15.01; H133 16.36 1.40 16.19; H134 16.07 2.40 17.63; H135 15.10 0.95 17.34; H136 15.20 4.25 18.28; H137 14.13 2.88 18.65; H138 13.48 4.52 18.48; N139 16.46 5.29 15.23; C140 17.49 4.66 16.06; C141 15.71 6.22 15.79; C142 16.08 6.90 17.08; N143 14.54 6.60 15.20; C144 14.07 7.95 15.56; H145 17.77 3.70 15.62; H146 18.40 5.26 16.14; H147 17.13 4.44 17.07; H148 16.33 7.94 16.86; H149 15.24 6.89 17.77; H150 16.95 6.45 17.55; H151 14.75 8.73 15.19; H152 13.10 8.10 15.09; H153 13.92 8.07 16.63; N154 10.72 6.75 15.56; C155 10.47 8.16 15.82; C156 9.99 5.84 16.26; C157 8.62 6.13 16.77; N158 10.59 4.70 16.47; C159 9.91 3.53 16.98; H160 9.40 8.43 15.80; H161 10.87 8.46 16.79; H162 10.96 8.77 15.06; H163 8.00 5.23 16.77; H164 8.69 6.49 17.80; H165 8.11 6.91 16.19; H166 8.97 3.34 16.43; H167 9.66 3.63 18.04; H168 10.55 2.66 16.84"}, {"state": "H(Me₂amd)", "formula": "C₄H₁₀N₂", "other_starts_relaxed_by_dft_lie_higher_by_eV": [0.05], "bonded_neighbours_Å": {"H1": "N2 1.00"}, "bader_charges_e": {"H1": 0.39, "N6": -1.24}}, {"state": "HF", "formula": "HF", "bonded_neighbours_Å": {"H1": "F2 0.92"}, "bader_charges_e": {"H1": 0.72, "F2": -0.72}}, {"state": "the surface without its In atom and 3 F", "formula": "In₄₇O₆₆F₉", "other_starts_relaxed_by_dft_lie_higher_by_eV": [0.38, 0.4, 0.47], "bonded_neighbours_Å": {"O86": "In110 2.06, In61 2.08, In100 2.13", "O85": "In109 2.06, In59 2.08, In101 2.13", "O84": "In108 2.06, In60 2.08, In99 2.13", "F120": "In110 2.12, In101 2.21", "F121": "In109 2.12, In99 2.21", "In110": "O86 2.06, O92 2.15, O89 2.15, O117 2.16, F120 2.12", "In109": "O85 2.06, O91 2.15, O88 2.15, O119 2.16, F121 2.12", "In108": "O84 2.06, O90 2.15, O87 2.15, O118 2.16, F122 2.12"}, "gap_eV": {"r²SCAN+rVV10": 1.71, "HSE06-D3(BJ)": 2.71}, "dipole_e_Å": 0.43, "positions_Å": "O84 16.06 0.93 12.23; O85 14.26 -1.97 12.23; O86 12.65 1.04 12.23; In108 16.14 2.71 13.27; In109 15.75 -2.93 13.27; In110 11.07 0.22 13.27; F120 12.13 -1.15 14.48; F121 16.41 -1.32 14.48"}, {"state": "In(Me₂amd)₃", "formula": "InC₁₂H₂₇N₆", "bonded_neighbours_Å": {"In1": "N2 2.24, N36 2.24, N17 2.24, N32 2.25, N21 2.25, N6 2.25, C34 2.67, C19 2.67, C4 2.67"}, "bader_charges_e": {"In1": 1.83, "N2": -1.3, "N6": -1.31, "N17": -1.3, "N21": -1.31, "N32": -1.3, "N36": -1.3}, "homo_lumo_gap_eV": {"r²SCAN+rVV10": 4.18, "HSE06-D3(BJ)": 4.42}, "positions_Å": "In1 10.24 10.12 10.32; N2 8.41 8.91 9.87; C3 7.55 7.87 10.37; C4 8.27 9.42 8.66; C5 7.16 9.00 7.74; N6 9.20 10.31 8.34; C7 9.19 11.05 7.10; H8 7.87 7.60 11.37; H9 6.50 8.18 10.43; H10 7.59 6.96 9.76; H11 6.19 9.18 8.22; H12 7.19 9.52 6.79; H13 7.22 7.93 7.56; H14 8.27 11.63 6.95; H15 10.02 11.77 7.12; H16 9.34 10.42 6.22; N17 11.24 8.83 11.86; C18 11.27 8.49 13.26; C19 12.09 8.32 10.99; C20 13.11 7.29 11.39; N21 11.96 8.78 9.76; C22 12.73 8.31 8.64; H23 11.07 7.43 13.44; H24 12.22 8.74 13.74; H25 10.49 9.06 13.77; H26 13.75 7.69 12.19; H27 13.74 6.99 10.56; H28 12.61 6.41 11.80; H29 12.38 8.81 7.74; H30 13.80 8.52 8.74; H31 12.62 7.23 8.47; N32 11.27 12.12 10.44; C33 12.45 12.83 10.04; C34 10.36 12.62 11.26; C35 10.40 14.02 11.80; N36 9.40 11.77 11.58; C37 8.27 12.16 12.39; H38 13.07 12.17 9.42; H39 13.07 13.15 10.88; H40 12.23 13.72 9.43; H41 10.48 14.00 12.89; H42 9.46 14.53 11.56; H43 11.23 14.59 11.40; H44 8.57 12.51 13.39; H45 7.66 12.95 11.93; H46 7.62 11.29 12.53"}, {"state": "InF₃", "formula": "InF₃", "bonded_neighbours_Å": {"In1": "F4 1.92, F3 1.92, F2 1.92"}, "bader_charges_e": {"In1": 2.05, "F4": -0.68}}]}, "run_times": ["r²SCAN+rVV10 relaxation in our DFT code, with the learned potential PET-MAD choosing the steps, 19 runs (122 to 168 atoms): 87 to 1,028 s each on 16 vCPUs (AMD EPYC, Intel Xeon).", "r²SCAN+rVV10 single point in our DFT code, with a search for lower electronic states, 19 runs (122 to 168 atoms): 194 to 1,429 s each on 16 vCPUs (AMD EPYC, Intel Xeon).", "search for low forms with the learned potential PET-MAD and D3(BJ), 9 runs (122 to 168 atoms): 1,610 to 6,353 s each on 16 vCPUs (AMD EPYC, Intel Xeon).", "search for low forms with the learned potential PET-MAD and D3(BJ) (126 atoms): 1,986 s on 32 vCPUs (AMD EPYC).", "rev-vdW-DF2 single point in our DFT code, with a search for lower electronic states, 5 runs (122 to 168 atoms): 163 to 582 s each on 16 vCPUs (AMD EPYC, Intel Xeon).", "RPBE single point in our DFT code, with a search for lower electronic states, 5 runs (122 to 168 atoms): 143 to 658 s each on 16 vCPUs (AMD EPYC, Intel Xeon).", "HSE06-D3(BJ) single point in our DFT code, with a search for lower electronic states, 2 runs (122 to 126 atoms): 30 to 31 s each on one H200.", "ωB97M-V single point in our DFT code, with a search for lower electronic states, 2 runs (122 to 126 atoms): 99 to 112 s each on one H200.", "HSE06-D3(BJ) single point in our DFT code, with a search for lower electronic states, 2 runs (154 to 168 atoms): 2,039 to 2,368 s each on 32 vCPUs (AMD EPYC 9755, Intel Xeon).", "ωB97M-V single point in our DFT code, with a search for lower electronic states, 2 runs (154 to 168 atoms): 4,527 to 9,364 s each on 32 vCPUs (AMD EPYC 9755, Intel Xeon).", "search for a molecule's low forms with the learned potential OrbMol-v2, 4 runs (2 to 46 atoms): 16 to 357 s each on 8 vCPUs (AMD EPYC).", "r²SCAN+rVV10 relaxation of a molecule in our DFT code, with the learned potential OrbMol-v2 choosing the steps, 5 runs (2 to 46 atoms): 12 to 99 s each on 16 vCPUs (AMD EPYC).", "r²SCAN+rVV10 single point of a molecule in our DFT code, with a search for lower electronic states, 4 runs (2 to 16 atoms): 32 to 47 s each on 8 vCPUs (AMD EPYC).", "rev-vdW-DF2 single point of a molecule in our DFT code, with a search for lower electronic states, 3 runs (2 to 16 atoms): 18 to 47 s each on 8 vCPUs (AMD EPYC).", "RPBE single point of a molecule in our DFT code, with a search for lower electronic states, 3 runs (2 to 16 atoms): 9 to 29 s each on 8 vCPUs (AMD EPYC).", "HSE06-D3(BJ) single point of a molecule in our DFT code, with a search for lower electronic states, 2 runs (16 to 46 atoms): 27 to 402 s each on 16 vCPUs (AMD EPYC, Intel Xeon).", "ωB97M-V single point of a molecule in our DFT code, with a search for lower electronic states (16 atoms): 129 s on 16 vCPUs (AMD EPYC).", "HSE06-D3(BJ) single point of a molecule in our DFT code, with a search for lower electronic states, 2 runs (2 to 4 atoms): 19 to 23 s each on 8 vCPUs (AMD EPYC).", "ωB97M-V single point of a molecule in our DFT code, with a search for lower electronic states, 2 runs (2 to 4 atoms): 58 to 66 s each on 8 vCPUs (AMD EPYC).", "HSE06-D3(BJ) single point in our DFT code, with a search for lower electronic states (122 atoms): 34 s on one H100.", "ωB97M-V single point in our DFT code, with a search for lower electronic states (122 atoms): 114 s on one H100.", "r²SCAN+rVV10 single point of a molecule in our DFT code, with a search for lower electronic states (46 atoms): 94 s on 16 vCPUs (AMD EPYC).", "rev-vdW-DF2 single point of a molecule in our DFT code, with a search for lower electronic states (46 atoms): 49 s on 16 vCPUs (AMD EPYC).", "RPBE single point of a molecule in our DFT code, with a search for lower electronic states (46 atoms): 24 s on 16 vCPUs (AMD EPYC).", "a run of our DFT code that needed more memory (46 atoms): 141 s on 16 vCPUs (AMD EPYC).", "ωB97M-V single point of a molecule in our DFT code, with a search for lower electronic states (46 atoms): 535 s on 32 vCPUs (AMD EPYC 9755)."]}